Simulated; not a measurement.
{"formula": "ZrZn2", "space_group": "Fd-3m", "property": "relaxed structure and ground state", "method": {"name": "optB88-vdW", "program": "VASP 6.6.1", "in_general": "The crystal is relaxed with density functional theory in VASP, a plane-wave PAW code, using optB88-vdW, a nonlocal van der Waals functional, with spin. DFT starts from a learned potential's guess (PET-MAD or PET-OMat) where that lies near the starting structure, and from the starting structure too where the guess goes far. A few collinear magnetic orders are tried wherever a moment survives, and the relaxation keeps the starting symmetry unless such an order lowers it. All this is at 0 K, for perfectly ordered crystals, without zero-point energy, spin–orbit coupling or a Hubbard U. VASP gives the energies, forces and stresses, and our own optimiser moves the atoms and the cell, with the stress corrected for the finite cutoff."}, "values": {"volume_Å3_per_atom": 16.74, "density_g_per_cm3": 7.34, "formation_energy_eV_per_atom": -0.295, "band_gap_eV": 0.0, "magnetic_order": "ferromagnetic", "net_spin_moment_μB_per_formula_unit": 0.84, "largest_atomic_spin_moment_μB": 0.52}, "structure": {"origin_choice": 2, "cell": {"a": 7.378}, "sites": [["Zr", "8a", 0.125, 0.125, 0.125], ["Zn", "16d", 0.5, 0.5, 0.5]], "relaxed_in": "optB88-vdW", "starting_structure": "a measured one from the Crystallography Open Database", "before_relaxation": {"space_group": "Fd-3m", "origin_choice": 2, "cell": {"a": 7.397}, "sites": [["Zr", "8a", 0.125, 0.125, 0.125], ["Zn", "16d", 0.5, 0.5, 0.5]]}}, "measured": ["Measured at an unlisted temperature: a = 7.397 Å (Schreurs et al., Materials Research Bulletin 24, 1141, 1989; COD 1540924). The relaxed volume is 0.8% smaller."], "notes_on_the_results": {"notes": ["Relaxed ZrZn₂: space group Fd-3m, 6 atoms in the primitive cell, 16.74 Å³ per atom, 7.34 g/cm³", "Neighbours: Zr has 12 Zn at 3.06 Å and 4 Zr at 3.19 Å. Zn has 6 Zn at 2.61 Å and 6 Zr at 3.06 Å [icosahedron].", "Formation energy: −0.295 eV per atom, from hcp Zr (space group P6_3/mmc) and hcp Zn (space group P6_3/mmc).", "Magnetism: ferromagnetic, with a net moment of 0.84 μB per formula unit (μ₀M = 0.195 T). The moments within atomic spheres, whose radii are about 0.4 of each atom's shortest bond and so grow with it, are Zr 0.52 μB.", "This is the lowest state found from seven collinear starts. On the structure relaxed from parallel spins, rougher runs with fewer k-points give the states these energies in meV per Zr, by the share of Zr–Zr pairs that are opposed: parallel, 0; 1/4 at 3.19 Å and 7/12 at 6.12 Å (0.4 μB on Zr), +21; 1/4 at 3.19 Å and 3/4 at 6.12 Å (0.4 μB on Zr), +25; half at 3.19 Å and half at 6.12 Å (0.2 μB on Zr), +36. With each relaxed and with the full k-points, the best other state of short period lies 24 meV per Zr higher. An order that turns over less often, as with two layers up and two down, or unevenly, as with one spin in four, lies closer to parallel spins, at +21 meV per Zr in the rougher runs, but isn't counted as the best other state. The list leaves out the state without moments, which lies at +38.", "Band gap (optB88-vdW): none, so it is a metal. The density of states at the Fermi level, averaged over about 0.1 eV, is 0.66 per eV per atom. Its spin polarisation is 50%, in favour of the minority spin."]}, "run_times": {"this_calculation": ["VASP, optB88-vdW single point, 10 runs: from 20 s (6 atoms, 6×6×6 k-mesh, spin-polarised, light settings) to 4.5 min (12 atoms, 256 k-points, spin-polarised) on 16 vCPUs, summing to 13 min.", "VASP, optB88-vdW single point (24 atoms, 108 k-points, spin-polarised, light settings): 6.5 min on 32 vCPUs (Intel Xeon).", "The learned potential PET-OMat, finite-difference Hessian to precondition DFT's relaxation, 2 runs: 12 s (12 atoms) and 13 s (6 atoms) on 4 vCPUs (AMD EPYC).", "VASP, optB88-vdW relaxation, 2 runs (spin-polarised, 3 steps): 2.3 min (6 atoms, 6×6×6 k-mesh) and 5.5 min (12 atoms, 108 k-points) on 16 vCPUs (Intel Xeon).", "VASP, optB88-vdW single point with band energies (6 atoms, 8×8×8 k-mesh, bands at 51 k-points, spin-polarised): 82 s on 16 vCPUs (Intel Xeon).", "Together these used 9.3 vCPU-hours."]}}